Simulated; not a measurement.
{"formula": "Li4MgPt2In", "space_group": "P-4m2", "property": "electric field gradients and quadrupole couplings", "method": {"name": "r²SCAN", "program": "dft", "known_error": "These runs use's own PAW data, which differ from the ground state's."}, "notes": ["The gradients are for atoms at rest. Vzz is the tensor's principal value of largest size. A coupling is the size of eQVzz/h, for the isotope's tabulated quadrupole moment Q (Stone, IAEA, INDC(NDS)-0833, 2021). A site's number counts its element's sites in the structure's order.", "Spin–orbit coupling is left out, which can move the gradients at and beside Pt and In. In our tests it moved some heavy elements' by next to nothing, and Bi's in Bi₂Se₃ by over half.", "We haven't compared a gradient at Pt with measurement, so the known error doesn't cover it."], "caution": "Some of these results are doubtful; see the notes after them.", "structure": {"cell": {"a": 4.47, "c": 6.212}, "sites": [["Li", "1a", 0, 0, 0], ["Li", "1c", 0.5, 0.5, 0.5], ["Li", "2g", 0, 0.5, 0.2424], ["Mg", "1b", 0.5, 0.5, 0], ["Pt", "2g", 0, 0.5, 0.7526], ["In", "1d", 0, 0, 0.5]], "relaxed_in": "r²SCAN", "starting_structure": "a calculated one from the Open Quantum Materials Database"}, "values": {"sites": {"Li1": {"Vzz_1e21_V_per_m2": 0.02}, "Li2": {"Vzz_1e21_V_per_m2": 0.0}, "Li3": {"Vzz_1e21_V_per_m2": 0.03}, "Mg": {"Vzz_1e21_V_per_m2": 0.3, "asymmetry": 0.0, "isotope": "25Mg", "quadrupole_coupling_size_MHz": 1.46, "highest_NQR_line_MHz": 0.437}, "Pt": {"Vzz_1e21_V_per_m2": 5.66, "asymmetry": 0.88, "Vzz_axis": "at right angles to c"}, "In": {"Vzz_1e21_V_per_m2": null}}}, "ground_state": {"method": "r²SCAN", "program": "dft", "energy_above_hull_meV_per_atom": 6, "magnetic_order": "none"}, "notes_on_the_results": {"notes": ["In 10²¹ V/m², Vzz comes out as −0.23 (asymmetry 0.00) at In. That isn't given as a value, since it changes much with the k-points.", "By Löwdin's projections in the DFT code, Pt's d orbitals hold 9.40 electrons, and dxy + dx²−y² − (dxz + dyz)/2 − dz² is −0.07, with z along the axis of Vzz. These counts move charge from anions to cations, so they compare only between sites with like neighbours, and to about 0.03 electron. A positive imbalance makes Vzz more positive, but uneven p orbitals, which aren't counted, often outweigh it.", "At Li2, Vzz is under 0.005 in size, and is counted as zero.", "The gradient at Pt is what is left of large parts that cancel.", "At Li1, Li3 and Mg, a coarser mesh of k-points may change the gradient by up to a quarter, or by 0.04 × 10²¹ V/m² where it is small.", "At Li1 the asymmetry comes out as 0.00, and 7Li's coupling and highest NQR line as 0.023 and 0.012 MHz. Only Vzz is given as a value, and it shows only that the gradient is near zero, since in a metal so small a one may be mostly the k-mesh's noise.", "At Li3 the asymmetry comes out as 0.24, and 7Li's coupling and highest NQR line as 0.03 and 0.015 MHz. Only Vzz is given as a value, and it shows only that the gradient is near zero, since in a metal so small a one may be mostly the k-mesh's noise.", "Where the asymmetry is near 1, Vzz's sign and axis say little."]}, "run_times": {"this_property": ["r²SCAN single point with electric field gradients (8 atoms, 3,042 k-points): 44 s on 4 vCPUs (Intel Xeon).", "r²SCAN single point with electric field gradients on a coarser k-mesh as a check (8 atoms, 1,372 k-points): 29 s on 4 vCPUs (Intel Xeon).", "r²SCAN single point (8 atoms, 720 k-points): 32 s on 4 vCPUs (Intel Xeon).", "Together these used 7.0 vCPU-minutes."]}}